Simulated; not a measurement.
{"step": "Ni(CH3NC(CH3)NCH2)* → Ni* + CH3NC(CH3)NCH2*", "face": "NiAl(100)", "about": "Part of a network of reactions for the thermal atomic layer deposition of NiAl on itself. The slab was cut from the crystal at rev-vdW-DF2's lattice (a = 2.881 Å), and is 8.6 Å thick, with its lowest 57% of atoms held and Al outermost. In rev-vdW-DF2 its surface energy is 26% above that of the lowest face that was tried, (110), at chemical potentials midway between those of the film's equilibria with its two neighbouring solids. In rev-vdW-DF2's tests of this slab with Cl, CO and an adatom, a finer k-mesh than the energies' moved an energy of adsorption by up to 0.02 eV (1.4%), a wider cell (where the site was the same) by 0.007 eV (0.4%), and more held layers by 0.03 eV (1.9%), where the percentages are of those energies' mean size.", "method": "Plane-wave PAW DFT in our DFT code. rev-vdW-DF2 made the structures and vibrations, from starts that learned potentials proposed, and r²SCAN+rVV10, optB88-vdW and RPBE are single points on those structures. optB88-vdW is close kin to rev-vdW-DF2, so their agreement shows little, and RPBE has no dispersion, so it binds large fragments too weakly. A star marks what is adsorbed. Each fragment is alone in its cell on a clean face, where a film that grows is crowded and rough. Energies are electronic, with no zero-point energy unless they say so. The slab is Al48Ni36, with its lowest 48 atoms held, in a cell of 1.00 nm² by 27.5 Å, with a dipole correction. Its k-mesh is 2×2 shifted for structures and 3×3 shifted for energies, which are extrapolated from a Gaussian smearing of 0.2 eV. Each energy had a search for lower electronic states. rev-vdW-DF2's also tested for a magnet, and the other methods have spin only where it found one. Wavenumbers are with the slab held still, so by the reduced mass the stretch of a bond to one of its atoms is too low, by up to about half where that atom is much the lighter. Reactants and products are each at their lowest found, and apart, from runs that aren't among those timed here. Atoms count as bonded within 1.22 times the sum of their covalent radii plus 0.1 Å, and hollows of different stacking aren't told apart.", "search": "The learned potential PET-MAD began 32 scans, and refined the lowest, which it also tried at 24 other places. Another learned potential climbed from 32 copies of the lowest tops. A second search began from a low pose of Ni(CH3NC(CH3)NCH2)* that DFT had relaxed. DFT tried 6 of the lowest paths, and a lower one may exist. Moves between sites and conformers are taken to be faster than the step. One calculator jumped between all these structures, which is the likely cause of any warning on its trajectory's energy.", "known_errors": ["Against 15 barriers of small molecules on Ru, Rh, Ir and NiAl, derived from measurements (three are those of functionals that match molecular beams, one of them RPBE), the mean absolute error was 0.41 eV (46% of the mean size) in rev-vdW-DF2, 0.50 (55%) in r²SCAN+rVV10, 0.35 (39%) in optB88-vdW and 0.16 (18%) in RPBE. On average rev-vdW-DF2 put the 7 from the gas 0.56 eV (77%) too low, the 5 splittings on the surface 0.29 eV (31%) too low and the 3 recombinations 0.28 eV (22%) too high. In rev-vdW-DF2, 29 differences between them of over 0.2 eV (0.87 on average) were 58% off, and 86% had the right sign. So rev-vdW-DF2 missed our pass mark (0.2 eV and 25%, with differences under 50% off and 85% right in sign). RPBE met it. Trends between faces are barely tested. No measured case had a halogen, a precursor or a large ligand, or was on Mo or a silicide.", "In all 26 whole reactions that were checked against tabulated enthalpies (of metal halides, carbonyls and RuO₄), all four methods put the way from the gaseous precursor to the film too far uphill, by a mean 1.6 to 1.9 eV a molecule (47% to 57% of the mean size). Their spread doesn't show this error, and how it's shared among the steps is unknown.", "A random 162 steps were searched again on PET-MAD alone, about three times as hard and from another seed. In rev-vdW-DF2 its top was over 0.1 eV lower (about 14% of a typical barrier) in 24, and that much higher in 11. Only 10 of the lower ones were converged saddles that lead to the products, and those were at most 0.5 eV lower.", "As a test of the program alone, VASP made r²SCAN+rVV10 single points on the same structures for 1099 steps of smaller fragments without spin. Its barriers differed from our DFT code's by a mean 0.004 eV (0.6% of their mean size), and by at most 0.03."], "outcome": "The top is a saddle that was converged on DFT's forces, with a negative curvature along its mode. DFT relaxations from its two sides gave the structures before and after it. Those could stop at 0.05 eV/Å, so either may be a shelf and no true minimum.", "top_above_the_reactants_eV": {"rev-vdW-DF2": 0.83, "r²SCAN+rVV10": 0.96, "optB88-vdW": 0.82, "RPBE": 0.96, "range": "0.14 eV, 16% of their mean size (0.14 eV without RPBE)"}, "reaction_energy_eV": {"rev-vdW-DF2": -0.29, "r²SCAN+rVV10": -0.19, "optB88-vdW": -0.33, "RPBE": -0.46, "range": "0.27 eV, 85% of their mean size (0.14 eV without RPBE)", "signs": "agree"}, "rates": {"about": "By transition-state theory, at kT/h over the highest in free energy of the top and the two sides, with no tunnelling, diffusion or count of equivalent paths. Where two fragments meet, a constant is per site, and is to be multiplied by both coverages. The adsorbate's atoms vibrate harmonically on a rigid slab, with imaginary modes and those under 50 cm⁻¹ raised to that, which understates the entropy of what is loosely bound.", "°C": [200, 300, 400], "forward": {"rev-vdW-DF2_zero_point_change_to_the_top_eV": -0.09, "rev-vdW-DF2_prefactor_over_the_top_at_300_°C_per_s": "2.2e+12", "log10_rate_constant_per_s": {"rev-vdW-DF2": [4.5, 5.9, 6.9], "r²SCAN+rVV10": [3.1, 4.7, 5.9], "optB88-vdW": [4.6, 6.0, 7.0], "RPBE": [3.0, 4.7, 5.9], "range": [1.6, 1.3, 1.1], "range_without_RPBE": [1.5, 1.3, 1.1]}}, "backward": {"rev-vdW-DF2_zero_point_change_to_the_top_eV": -0.1, "rev-vdW-DF2_prefactor_over_the_top_at_300_°C_per_s": "2.3e+12", "log10_rate_constant_per_s": {"rev-vdW-DF2": [1.6, 3.5, 4.8], "r²SCAN+rVV10": [1.1, 3.1, 4.5], "optB88-vdW": [1.2, 3.2, 4.6], "RPBE": [-1.8, 0.7, 2.5], "range": [3.4, 2.8, 2.3], "range_without_RPBE": [0.5, 0.4, 0.3]}}}, "in_rev-vdW-DF2": {"apart": {"Ni(CH3NC(CH3)NCH2)*": "Ni to 4 Al and 1 Ni; C to 1 Al; N to 1 Al (×2)", "Ni*": "Ni to 4 Al", "CH3NC(CH3)NCH2*": "C to 1 Al; N to 1 Al (×2)"}, "along_the_path": {"before": {"eV_against_the_top_on_the_structures_mesh": -0.15, "parting_Ni1–C6_Å": 2.14, "bonded": "Ni to 4 Al and 1 Ni; C to 1 Al (×2); N to 2 Al (×2)"}, "top": {"eV_against_the_top_on_the_structures_mesh": 0.0, "parting_Ni1–C6_Å": 2.7, "bonded": "Ni to 4 Al and 1 Ni; C to 1 Al (×2); N to 1 Al; N to 2 Al"}, "after": {"eV_against_the_top_on_the_structures_mesh": -1.14, "parting_Ni1–C6_Å": 4.47, "bonded": "Ni to 4 Al; C to 1 Al; N to 1 Al (×2)"}}, "at_the_top": {"bonds_to_the_slab_Å": {"Ni1–Al(s)": [2.33, 2.34, 2.36, 2.38], "Ni1–Ni(s)": [2.71], "C2–Al(s)": [2.15], "N5–Al(s)": [1.87], "C6–Al(s)": [2.43], "N11–Al(s)": [2.02, 2.12]}, "own_bonds_Å": {"C2–N5": 1.48, "N5–C6": 1.4, "C6–C7": 1.51, "C6–N11": 1.51, "N11–C12": 1.49}, "bader_charge_e": -3.93, "bader_charges_e": {"Ni1": -1.6, "C2": -0.29, "N5": -1.32, "C6": 0.39, "C7": 0.02, "N11": -1.42, "C12": 0.29}, "work_function_eV": {"clean": 4.22, "with_it": 3.66}, "d_band_centre_of_the_bonded_atoms_when_clean_eV": -1.98, "largest_move_of_a_slab_atom_Å": 0.31, "wavenumbers_cm-1": "63 97 118 151 160 170 181 184 230 246 267 296 324 354 437 447 507 545 590 725 851 955 988 992 1070 1089 1096 1127 1137 1237 1348 1373 1387 1403 1420 1433 1450 2863 2878 2906 2910 2933 2971 2981 3035", "structure_Å": "Ni1 0.00 0.00 1.23; C2 -4.34 -1.54 1.96; H3 -4.10 -0.53 2.37; H4 -4.83 -2.11 2.76; N5 -3.11 -2.25 1.54; C6 -1.80 -1.90 1.90; C7 -1.59 -1.24 3.24; H8 -0.55 -0.87 3.36; H9 -2.25 -0.38 3.35; H10 -1.79 -1.93 4.08; N11 -0.79 -2.96 1.54; C12 -0.22 -3.65 2.73; H13 -1.01 -4.15 3.32; H14 0.49 -4.41 2.39; H15 0.33 -2.96 3.39; Ni(s) 0.17 -0.06 -1.47; Al(s) -0.20 2.00 0.04; Al(s) 2.08 0.39 0.19; Al(s) -1.89 -0.45 -0.05; Al(s) 0.48 -2.05 0.12; Al(s) -5.60 -1.28 0.25; Al(s) -3.38 -2.87 -0.20; Al(s) -1.03 -4.26 0.00"}}, "doubts": ["Some of these results are doubtful; see the notes after them."], "notes_on_the_results": {"doubts": ["On a rigid slab the saddle has no imaginary mode, so its lowest one is left out of the rates."]}, "run_times": ["a search for a fragment's poses with the learned potential PET-MAD (99 atoms): 740 s on 16 vCPUs (AMD EPYC).", "a search for a step's saddles with the learned potential PET-MAD, 2 runs (99 atoms): 1,578 to 2,254 s each on 16 vCPUs (Intel Xeon).", "rev-vdW-DF2 search for a saddle and its ends in our DFT code, with the learned potential PET-MAD choosing the steps, 3 runs (99 atoms): 531 to 1,066 s each on 16 vCPUs (AMD EPYC, Intel Xeon).", "rev-vdW-DF2 relaxation of a slab in our DFT code (84 atoms): 53 s on 16 vCPUs (Intel Xeon).", "rev-vdW-DF2 single point on a slab in our DFT code, with a search for lower electronic states, 3 runs (84 to 99 atoms): 37 to 390 s each on 16 vCPUs (AMD EPYC, Intel Xeon).", "r²SCAN+rVV10 single point on a slab in our DFT code, with a search for lower electronic states, 2 runs (84 to 99 atoms): 130 to 269 s each on 16 vCPUs (AMD EPYC, Intel Xeon).", "optB88-vdW single point on a slab in our DFT code, with a search for lower electronic states, 2 runs (84 to 99 atoms): 73 to 83 s each on 16 vCPUs (Intel Xeon).", "RPBE single point on a slab in our DFT code, with a search for lower electronic states, 2 runs (84 to 99 atoms): 44 to 120 s each on 16 vCPUs (Intel Xeon).", "searches for saddles and their ends with a learned potential, and not DFT (99 atoms): 52 s on one shared H100.", "rev-vdW-DF2 force constants of an adsorbate by finite differences in our DFT code, 3 runs (99 atoms): 429 to 1,179 s each on 16 vCPUs (AMD EPYC, Intel Xeon)."]}